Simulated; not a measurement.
{"formula": "Tl2PaTaO6", "space_group": "Fm-3m", "property": "relaxed structure and formation energy", "method": {"name": "r²SCAN", "program": "dft", "known_error": "On compounds of Pa to Cm in our tests, with or without rVV10, it missed over 50 measured formation enthalpies by 0.07 to 0.08 eV per atom and 147 volumes by 2.2% on average. Its competing phases and elements may have used any of our builds. Put on one zero, their energies agreed within 0.13 meV per atom in nine of ten, but about one magnetic run in fifty ended in another state."}, "notes": ["A learned potential took the relaxation's first steps, and DFT finished it. No distortion of lower symmetry was looked for, except any that an order of spins or orbitals brings, so the crystal may be unstable against one.", "The values with spin–orbit coupling rest on a further run, with no atom moved. All the others leave it out. With Pa to Cm we haven't tested the coupling's effect on the formation energy against measurement, and it can differ much between functionals and between programs.", "The hull is built from a list of measured and predicted phases of these elements, in the same method. Most of those were relaxed by a learned potential and then loosely by DFT, which in a few left the potential's cell as it was.", "In our tests the cohesive energies of 22 transition metals missed by 0.4 eV per atom on average, and a compound carries its elements' errors in proportion.", "In our tests the cohesive energies of Th to Cm missed by up to 1 eV per atom.", "Without spin–orbit coupling, which lowers free atoms of Tl, Pb, Bi and Po, the cohesive energy is too high.", "Our list of phases has no other structure of this formula, so none was compared.", "Few compounds of Pa have been made, so a missing competing phase is likelier than usual.", "Protactinium has no stable isotope, so this crystal is radioactive.", "Where empty 5f levels set the gap, that in r²SCAN can be far narrower than a hybrid functional's, and we haven't tested it against measurement.", "With spin–orbit coupling a gap in r²SCAN is usually too narrow, so it needn't be nearer the real one than the gap without."], "values": {"formation_energy_eV_per_atom": -2.685, "energy_above_hull_meV_per_atom": 29, "cohesive_energy_eV_per_atom": 6.24, "band_gap_eV": 2.11, "gap_is_direct": false, "least_direct_gap_eV": 2.12, "density_g_per_cm3": 10.21, "volume_Å3_per_atom": 14.9, "magnetic_order": "none", "formation_energy_with_spin_orbit_eV_per_atom": -2.658, "band_gap_with_spin_orbit_eV": 1.98, "least_direct_gap_with_spin_orbit_eV": 2.03, "dimensions_of_bonding": 3, "is_polar": false, "nearest_neighbours_Å": {"Ta–O": 2.0, "Pa–O": 2.2, "Tl–O": 2.98}, "neighbours": {"Tl": "12 O at 2.98 Å [TlO₁₂ cuboctahedron]", "Pa": "6 O at 2.20 Å [PaO₆ octahedron]", "Ta": "6 O at 2.00 Å [TaO₆ octahedron]", "O": "1 Ta at 2.00 Å, 1 Pa at 2.20 Å and 4 Tl at 2.98 Å"}, "shortest_distances_of_other_pairs_Å": {"Tl–Pa": 3.64, "Tl–Ta": 3.64}, "lowest_mixture_of_other_formulas": [{"formula": "TlPaO3", "space_group": "Pm-3m", "share_of_atoms": 0.5, "formation_energy_eV_per_atom": -2.948, "structure_is_from": "the Materials Project"}, {"formula": "TlTaO3", "space_group": "C2/c", "share_of_atoms": 0.5, "formation_energy_eV_per_atom": -2.48, "structure_is_from": "the Materials Project"}], "energy_above_that_mixture_meV_per_atom": 29}, "structure": {"cell": {"a": 8.416}, "sites": [["Tl", "8c", 0.25, 0.25, 0.25], ["Pa", "4a", 0, 0, 0], ["Ta", "4b", 0.5, 0.5, 0.5], ["O", "24e", 0.2618, 0, 0]], "relaxed_in": "r²SCAN", "before_relaxation": {"source": "a calculated one from the Alexandria database", "space_group": "Fm-3m", "cell": {"a": 8.483}, "sites": [["Tl", "8c", 0.25, 0.25, 0.25], ["Pa", "4a", 0, 0, 0], ["Ta", "4b", 0.5, 0.5, 0.5], ["O", "24e", 0.2613, 0, 0]]}}, "notes_on_the_results": {"notes": ["Through its 12 O, Tl shares faces with 6 Tl, 4 Pa and 4 Ta, and corners with 12 Tl. Through its 6 O, Pa shares faces with 8 Tl, and corners with 6 Ta. Through its 6 O, Ta shares faces with 8 Tl, and corners with 6 Pa.", "The formation energy is relative to hcp Tl, tetragonal Pa, bcc Ta and O₂ molecules.", "No moments survive from a start with parallel spins.", "The band gap is indirect, from X to L. The least direct gap lies at X."]}, "run_times": {"relaxation_and_ground_state": ["The learned potential PET-MAD, first guess at the structure, which DFT may not use (10 atoms): 15 s on 4 vCPUs (AMD EPYC).", "r²SCAN single point, 3 runs (10 atoms): from 6 s (4×4×4 k-mesh) to 9 s (7×7×7 k-mesh) on 4 vCPUs (Intel Xeon), summing to 24 s.", "r²SCAN relaxation (10 atoms, 4×4×4 k-mesh, 4 steps): 11 s on 4 vCPUs (Intel Xeon).", "r²SCAN single point with band energies, 2 runs (10 atoms, 4×4×4 k-mesh): 11 s (bands at 33 k-points) and 11 s (bands at 25 k-points) on 4 vCPUs (Intel Xeon).", "r²SCAN+SOC single point with band energies (10 atoms, 4×4×4 k-mesh, bands at 8 k-points): 18 s on 4 vCPUs (Intel Xeon).", "r²SCAN+SOC single point with band energies (10 atoms, 4×4×4 k-mesh, with a search for the band edges over many further k-points): 7 s on 16 vCPUs (Intel Xeon).", "Together these used 7.9 vCPU-minutes."]}}